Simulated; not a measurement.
{"material": "amorphous SiO₂/largely crystalline HfO₂ with an oxide layer of 50% Al and 50% Eu", "family": "dipole layers between amorphous silica and largely crystalline hafnia", "design": {"dopant": "Eu", "codopant": "Al", "share": 50}, "added_cations_1e14_per_cm2": {"Al": 3.63, "Eu": 3.63}, "method": "Learned potentials made this structure. NEP89 quenched the two films, and PET-MAD relaxed them, and then, with every mass set to 25 u, melted the middle of the stack at 5000 K, held it at 3200 K for 4.5 ps, cooled it to 1400 K in 9 ps and then to 100 K, and relaxed it. r²SCAN in VASP at 420 eV (PAW, Γ point, dipole correction) then relaxed it for up to 12 steps, towards 0.12 eV/Å. Atoms tagged 0 stayed where the potentials put them, and those tagged 2 moved as one body. A threshold shift is the vacuum step of a blank, which is the same stack with a layer of HfO₂, less this stack's. The learned potential is poor for open 4f shells, so it melted Y in place of Eu, and only the DFT relaxation tells the two apart. There Eu is trivalent, with its 4f electrons held in the core, so their levels are left out of the gap. Our DFT code has no PAW file of Eu, Gd or Yb with 4f in the core, so VASP calculated these cells. The undoped ones are our DFT code's.", "check_against_measurements": "This method missed its check: for six elements, differences between mean shifts were 0.32 V off, where 0.25 was allowed and predicting no change gives 0.44. That supports a large change's direction, and not its size. The other quantities are unchecked. Measured with Al alone, in other stacks: +40 mV for each 10¹⁴/cm² (Suarez-Segovia et al., IEEE Electron Device Letters), and +0.12 V for 0.56 nm of its oxide (Zheng et al., IEEE Transactions on Electron Devices, 2022). No measured shift was compared for Eu.", "limits": "There is no silicon channel, gate metal or fixed charge, and the layer was put at the interface by hand. The potentials have no explicit long-range electrostatics. PET-MAD's energies favour large dipoles more than r²SCAN's do, so it probably exaggerates differences between layers. The slab's free faces can set its gap. The melt's height is fixed by an assumed volume for each oxide, which the added thickness mostly repeats.", "note": "This is one small glass. Its step scatters from glass to glass by 0.6 to 1.2 V, depending on the layer, so only the mean of many is a prediction. A state's shares are of its weight inside VASP's PAW spheres, and another division would give other shares.", "zero_of_the_shifts": "The blank only adds HfO₂ to HfO₂, which should shift nothing, yet its vacuum step lies 0.26 ± 0.05 V from that of the stack with no layer, for an unknown cause. So the zero of these shifts is unsure by about that much, and those from the blank were mostly more negative than the measured ones. This layer's mean shift is negative from the blank and positive from the stack with no layer, so the calculation doesn't show which way it moves a threshold.", "threshold_shift_of_all_cells_V": {"mean": -0.202, "standard_error": 0.072, "cells": 128, "mean_from_the_stack_with_no_layer": 0.062}, "r2SCAN": {"vacuum_step_hafnia_less_silica_eV": -1.954, "slab_gap_eV": 3.894, "highest_filled_state_shares": {"O": 0.87, "Si": 0.0, "Hf": 0.01, "Al": 0.0, "Eu": 0.12}, "lowest_empty_state_shares": {"O": 0.15, "Si": 0.0, "Hf": 0.84, "Al": 0.0, "Eu": 0.0}, "threshold_shift_V": 0.852, "largest_force_left_eV_per_angstrom": 0.256, "dopants": {"Al": {"effective_coordination_number": 4.07, "oxygen_bond_angstrom": 1.79, "share_of_its_oxygens_on_Si": 0.43, "share_of_its_oxygens_on_Hf": 0.43}, "Eu": {"effective_coordination_number": 5.25, "oxygen_bond_angstrom": 2.308, "share_of_its_oxygens_on_Si": 0.6, "share_of_its_oxygens_on_Hf": 0.45}}, "Si_O_Si_bridges": 41, "oxygens_on_one_Si": 14, "O_O_bonds": 0}, "structure_from_the_learned_potentials": {"cell_angstrom": [10.5, 10.5, 29.0], "elements": "O Si O Si O O Si Si O Si O Si O O O O Si O O O O Si Si O O O Si O O O O O Si O O O O Si O O O O Si O O Si Si Si O O O Si O O Si O O O O O O Si Si O O O O O Si Si Si Si O O O O O Hf O Hf O Hf O O O O Hf O O O Hf O O O Hf Hf O O O O O Hf O O O Hf O O O O O Hf Hf Hf Hf Hf Hf O O Hf O O O O Hf Hf O Hf O O Hf O Hf O O O O Hf Hf Hf O O O O O Al Al Eu O O O O Eu Eu Eu O Al O O O O O Al O", "tags": "11000111100000111010100001100110101010001001010000001100100111111111110012121112111122121221121111122122122212211212212221221212222211112212121111111111111111111111", "positions_angstrom": [[3.063, 7.663, 10.81], [6.92, 0.638, 13.282], [5.775, 4.204, 5.742], [0.482, 7.724, 6.386], [7.397, 4.171, 7.752], [2.866, 3.87, 10.266], [5.52, 9.706, 11.014], [9.178, 10.27, 14.808], [4.788, 3.861, 12.2], [7.151, 4.893, 6.306], [1.87, 5.605, 8.621], [2.647, 4.184, 8.632], [4.549, 8.046, 6.644], [10.038, 4.964, 7.617], [7.101, 2.494, 9.849], [9.247, 7.626, 12.26], [6.226, 6.915, 10.044], [0.224, 9.252, 5.841], [7.692, 7.574, 9.752], [6.677, 8.81, 7.756], [5.728, 10.427, 12.451], [1.114, 0.074, 6.294], [10.056, 5.0, 5.986], [2.691, 8.866, 8.547], [0.391, 0.531, 7.662], [7.867, 1.554, 12.248], [3.221, 3.412, 11.843], [0.072, 7.45, 7.961], [1.223, 1.496, 5.513], [10.361, 6.092, 10.219], [6.505, 1.565, 14.529], [8.544, 4.627, 5.482], [2.758, 9.112, 10.124], [0.797, 4.043, 5.506], [5.602, 8.081, 11.02], [3.434, 2.932, 5.797], [6.784, 10.133, 10.068], [5.918, 7.465, 7.275], [4.088, 4.281, 7.896], [10.306, 6.548, 5.504], [0.624, 2.917, 14.297], [8.363, 1.619, 7.847], [0.286, 5.98, 8.642], [4.139, 6.334, 12.756], [2.669, 10.062, 6.347], [5.376, 5.353, 12.362], [9.507, 0.617, 8.47], [7.537, 9.067, 9.102], [5.611, 6.534, 8.567], [2.092, 7.518, 6.334], [8.942, 9.605, 8.574], [4.738, 3.371, 6.7], [9.23, 3.386, 11.205], [9.497, 1.121, 10.029], [7.131, 2.637, 8.237], [1.788, 3.089, 7.759], [1.331, 6.768, 12.427], [5.706, 2.26, 7.47], [6.842, 6.506, 6.338], [6.675, 5.629, 13.41], [4.072, 10.077, 10.438], [8.416, 2.12, 10.745], [1.757, 4.089, 14.575], [6.148, 5.61, 10.951], [2.909, 1.879, 12.007], [8.408, 6.503, 15.054], [7.921, 9.973, 13.831], [1.494, 9.751, 10.822], [2.881, 7.315, 12.377], [10.351, 6.488, 11.799], [1.808, 2.898, 6.122], [3.081, 8.616, 6.981], [9.286, 9.123, 15.943], [1.982, 8.878, 23.514], [9.014, 0.077, 19.68], [5.482, 8.876, 23.51], [8.107, 3.782, 15.125], [0.197, 6.704, 19.442], [8.92, 7.855, 19.619], [3.733, 2.479, 23.077], [7.401, 5.34, 17.932], [3.749, 1.235, 19.41], [0.128, 5.434, 17.739], [2.197, 2.545, 19.029], [3.735, 3.948, 21.686], [7.234, 3.947, 21.695], [5.619, 4.274, 17.905], [1.991, 6.436, 23.459], [2.367, 3.392, 15.992], [0.232, 3.951, 21.698], [7.231, 2.474, 23.081], [1.858, 5.267, 19.768], [5.515, 0.116, 19.845], [8.981, 6.434, 23.466], [3.73, 6.622, 19.382], [0.246, 1.417, 19.304], [0.436, 0.167, 17.737], [9.084, 5.271, 19.871], [3.704, 5.054, 17.967], [1.986, 3.627, 23.506], [7.236, 1.222, 21.495], [5.386, 9.146, 17.708], [3.74, 6.477, 21.5], [0.224, 1.225, 21.5], [0.138, 8.057, 17.874], [5.485, 5.066, 21.983], [0.23, 9.197, 21.701], [7.235, 6.475, 21.504], [0.08, 0.037, 14.053], [3.731, 9.197, 21.694], [8.98, 3.626, 23.514], [9.006, 4.052, 18.238], [1.851, 4.171, 17.872], [3.733, 7.728, 23.087], [2.003, 9.127, 18.084], [0.232, 7.73, 23.094], [8.982, 5.067, 21.99], [1.951, 7.796, 19.647], [5.483, 1.183, 23.446], [7.232, 7.727, 23.091], [3.731, 1.222, 21.495], [5.455, 7.829, 19.519], [7.234, 9.194, 21.696], [5.484, 6.433, 23.46], [8.851, 9.248, 18.031], [0.23, 2.479, 23.084], [7.367, 2.768, 17.5], [5.483, 10.31, 21.977], [0.234, 6.478, 21.509], [8.98, 8.878, 23.518], [1.98, 10.314, 21.983], [5.48, 3.625, 23.507], [7.177, 6.796, 19.393], [3.679, 7.918, 17.863], [7.157, 0.074, 17.757], [8.914, 2.569, 19.571], [1.98, 1.187, 23.451], [8.98, 10.314, 21.984], [7.148, 1.378, 19.255], [1.985, 5.067, 21.984], [7.222, 8.067, 17.725], [8.978, 1.184, 23.458], [0.123, 2.85, 17.682], [5.539, 5.305, 19.78], [9.636, 5.355, 12.805], [7.12, 5.249, 15.214], [7.548, 2.226, 15.782], [0.139, 7.183, 15.813], [2.457, 4.2, 13.105], [5.296, 2.514, 18.939], [2.692, 0.396, 14.814], [1.899, 8.624, 16.065], [9.277, 3.262, 13.303], [1.895, 0.19, 12.707], [1.054, 1.348, 15.821], [1.925, 0.088, 19.86], [8.34, 6.53, 13.299], [2.972, 8.618, 13.377], [4.878, 9.094, 15.835], [9.007, 1.234, 15.573], [1.241, 5.512, 15.097], [5.688, 4.73, 16.01], [3.286, 9.256, 15.088], [3.646, 10.497, 17.872]]}, "structure_after_r2SCAN": {"cell_angstrom": [10.5, 10.5, 29.0], "elements": "O Si O Si O O Si Si O Si O Si O O O O Si O O O O Si Si O O O Si O O O O O Si O O O O Si O O O O Si O O Si Si Si O O O Si O O Si O O O O O O Si Si O O O O O Si Si Si Si O O O O O Hf O Hf O Hf O O O O Hf O O O Hf O O O Hf Hf O O O O O Hf O O O Hf O O O O O Hf Hf Hf Hf Hf Hf O O Hf O O O O Hf Hf O Hf O O Hf O Hf O O O O Hf Hf Hf O O O O O Al Al Eu O O O O Eu Eu Eu O Al O O O O O Al O", "tags": "11000111100000111010100001100110101010001001010000001100100111111111110012121112111122121221121111122122122212211212212221221212222211112212121111111111111111111111", "positions_angstrom": [[3.065, 7.23, 10.639], [6.856, 0.491, 13.106], [5.775, 4.204, 5.742], [0.482, 7.724, 6.386], [7.397, 4.171, 7.752], [2.898, 3.914, 10.238], [5.392, 9.558, 10.987], [9.148, 10.019, 14.459], [4.972, 3.587, 11.955], [7.151, 4.893, 6.306], [1.87, 5.605, 8.621], [2.647, 4.184, 8.632], [4.549, 8.046, 6.644], [10.038, 4.964, 7.617], [7.12, 2.515, 9.844], [9.3, 7.349, 12.354], [6.28, 6.848, 10.031], [0.224, 9.252, 5.841], [7.717, 7.579, 9.758], [6.677, 8.81, 7.756], [5.589, 10.35, 12.367], [1.114, 0.074, 6.294], [10.056, 5.0, 5.986], [2.691, 8.866, 8.547], [0.391, 0.531, 7.662], [7.83, 1.436, 12.151], [3.377, 3.238, 11.67], [0.072, 7.45, 7.961], [1.223, 1.496, 5.513], [10.385, 5.983, 10.24], [6.422, 1.401, 14.349], [8.544, 4.627, 5.482], [2.642, 8.717, 10.116], [0.797, 4.043, 5.506], [5.579, 7.946, 11.023], [3.434, 2.932, 5.797], [6.624, 10.063, 10.018], [5.918, 7.465, 7.275], [4.088, 4.281, 7.896], [10.306, 6.548, 5.504], [0.889, 2.439, 14.001], [8.363, 1.619, 7.847], [0.286, 5.98, 8.642], [4.265, 6.01, 12.615], [2.669, 10.062, 6.347], [5.539, 5.066, 12.251], [9.507, 0.617, 8.47], [7.537, 9.067, 9.102], [5.611, 6.534, 8.567], [2.092, 7.518, 6.334], [8.942, 9.605, 8.574], [4.738, 3.371, 6.7], [9.257, 3.319, 11.301], [9.513, 1.12, 10.024], [7.131, 2.637, 8.237], [1.788, 3.089, 7.759], [1.43, 6.456, 12.493], [5.706, 2.26, 7.47], [6.842, 6.506, 6.338], [6.788, 5.238, 13.352], [3.838, 9.773, 10.61], [8.415, 2.108, 10.741], [2.022, 3.552, 14.454], [6.339, 5.516, 10.902], [2.994, 1.724, 11.606], [8.382, 6.225, 15.013], [7.853, 9.77, 13.516], [1.292, 9.164, 10.799], [2.996, 6.966, 12.24], [10.433, 6.255, 11.842], [1.808, 2.898, 6.122], [3.081, 8.616, 6.981], [9.218, 8.833, 15.55], [1.766, 8.426, 23.002], [8.76, -0.338, 19.265], [5.266, 8.424, 22.998], [8.235, 3.528, 15.354], [-0.009, 6.288, 18.956], [8.771, 7.449, 19.132], [3.517, 2.026, 22.564], [7.179, 5.036, 17.299], [3.492, 0.875, 18.908], [-0.12, 5.069, 17.297], [1.944, 2.134, 18.594], [3.519, 3.496, 21.173], [7.018, 3.495, 21.182], [5.335, 3.84, 17.473], [1.775, 5.983, 22.946], [2.585, 2.762, 15.815], [0.016, 3.499, 21.186], [7.015, 2.022, 22.569], [1.628, 4.819, 19.276], [5.282, -0.352, 19.278], [8.765, 5.982, 22.954], [3.548, 6.251, 18.92], [0.045, 1.09, 18.866], [0.148, -0.255, 17.409], [8.784, 4.869, 19.35], [3.503, 4.74, 17.528], [1.77, 3.175, 22.994], [7.02, 0.77, 20.982], [5.276, 8.807, 17.416], [3.524, 6.024, 20.988], [0.008, 0.773, 20.988], [0.022, 7.653, 17.398], [5.269, 4.613, 21.47], [0.014, 8.744, 21.188], [7.019, 6.022, 20.991], [0.072, -0.221, 13.749], [3.514, 8.744, 21.181], [8.764, 3.173, 23.002], [8.818, 3.662, 17.678], [1.627, 3.854, 17.368], [3.517, 7.275, 22.575], [1.806, 8.755, 17.723], [0.016, 7.278, 22.582], [8.766, 4.614, 21.478], [1.753, 7.339, 19.213], [5.267, 0.73, 22.934], [7.016, 7.274, 22.578], [3.515, 0.769, 20.982], [5.298, 7.371, 19.089], [7.018, 8.742, 21.184], [5.267, 5.98, 22.948], [8.731, 8.886, 17.589], [0.014, 2.026, 22.572], [7.083, 2.404, 17.256], [5.267, 9.858, 21.465], [0.018, 6.025, 20.996], [8.764, 8.425, 23.006], [1.764, 9.861, 21.471], [5.263, 3.172, 22.995], [7.035, 6.37, 18.897], [3.511, 7.654, 17.509], [7.066, -0.246, 17.276], [8.757, 2.162, 19.062], [1.764, 0.734, 22.939], [8.764, 9.862, 21.472], [6.971, 0.975, 18.822], [1.769, 4.615, 21.472], [7.047, 7.746, 17.339], [8.762, 0.731, 22.945], [-0.028, 2.511, 17.224], [5.402, 4.868, 19.286], [9.814, 5.133, 12.957], [7.119, 4.976, 15.354], [7.464, 1.887, 15.612], [0.166, 6.81, 15.296], [2.729, 3.907, 13.058], [5.034, 2.11, 18.541], [2.886, 0.118, 14.378], [1.81, 8.475, 15.652], [9.366, 2.956, 13.412], [1.924, 0.06, 12.375], [1.26, 0.784, 15.611], [1.743, -0.361, 19.403], [8.336, 6.187, 13.271], [3.115, 8.307, 13.128], [4.876, 8.746, 15.54], [8.942, 0.991, 15.211], [1.42, 4.843, 15.259], [5.545, 4.252, 15.591], [3.337, 8.975, 14.766], [3.297, 10.237, 17.318]]}, "run_times": ["melt and quench of 2 cells with the learned potential PET-MAD, 64 runs (164 atoms): 2,429 to 6,359 s each on 4 vCPUs (AMD EPYC, Intel Xeon).", "r²SCAN relaxation in VASP, 128 runs (164 atoms): 1,006 to 4,947 s each on 16 vCPUs (AMD EPYC, Intel Xeon).", "HSE06 single point in VASP, 4 runs (164 atoms): 1,212 to 1,855 s each on 16 vCPUs (AMD EPYC)."]}